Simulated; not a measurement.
{"formula": "Ti3CrIr2", "space_group": "P4/mmm", "property": "Mössbauer parameters", "of": {"nucleus": "193Ir"}, "method": {"name": "r²SCAN", "program": "dft", "known_error": "These runs use the DFT code's usual PAW data, as the ground state did."}, "notes": ["The hyperfine field rests on the calculated magnetic order, leaves out its orbital and dipolar parts, which can be as large, and isn't given as a value. It has hardly been tested at this nucleus, and may be several times off.", "Spin–orbit coupling is left out, which can move the gradients at and beside Ir. In our tests it moved some heavy elements' by next to nothing, and Bi's in Bi₂Se₃ by over half.", "The gradients are those of the magnetic state, whose order, uneven filling of the orbitals or slight distortion can give a site a gradient or an asymmetry that the structure's symmetry forbids.", "The remaining notes are on the crystal's structure and ground state.", "r²SCAN puts the magnetic metals Cr, Fe and Co too low in energy beside many of their compounds, so one that has been made can seem unstable, most of all where that element is among its competing phases.", "r²SCAN can give a metal moments that are too large, or that the real one lacks, and can choose the wrong order."], "structure": {"cell": {"a": 3.063, "c": 9.252}, "sites": [["Ti", "1a", 0, 0, 0], ["Ti", "2g", 0, 0, 0.3444], ["Cr", "1d", 0.5, 0.5, 0.5], ["Ir", "2h", 0.5, 0.5, 0.1661]], "relaxed_in": "r²SCAN", "starting_structure": "a guess, made by putting other elements into a known structure and scaling its cell"}, "values": {"sites": {"Ir": {"isomer_shift_mm_per_s": 1.33, "quadrupole_splitting_mm_per_s": -1.99, "Vzz_1e21_V_per_m2": -12.9, "asymmetry": 0, "Vzz_axis": "along c", "contact_hyperfine_field_T": null}}}, "ground_state": {"method": "r²SCAN", "program": "dft", "energy_above_hull_meV_per_atom": 60, "magnetic_order": "ferromagnetic"}, "notes_on_the_results": {"notes": ["The parameters are for atoms at rest. Velocities are for the γ ray of 73 keV. The splitting has the sign of eQVzz, for the ground level's tabulated quadrupole moment Q of +751 mb (Stone, IAEA, INDC(NDS)-0833, 2021).", "At Ir the calculation gives a contact hyperfine field of −2.9 T, counted as positive along the crystal's net spin moment.", "By Löwdin's projections in the DFT code, Ir's d orbitals hold 8.00 electrons, and dxy + dx²−y² − (dxz + dyz)/2 − dz² is +0.02, with z along the axis of Vzz. These counts move charge from anions to cations, so they compare only between sites with like neighbours, and to about 0.03 electron. A positive imbalance makes Vzz more positive, but uneven p orbitals, which aren't counted, often outweigh it.", "The isomer shift is against Ir metal, from the density at the nucleus by a straight line that is fitted to the measured shifts of 7 sites. So few sites make the known error itself unsure, and five of them are complex ions, which we calculated in salts of our own choice.", "The remaining notes are on the crystal's structure and ground state.", "The crystal lies 60 meV per atom above another structure of this formula, one built by analogy with a form of Ti₃CrCo₂, in space group Cmmm."]}, "run_times": {"this_property": ["r²SCAN single point with electric field gradients (6 atoms, 4,332 k-points, spin-polarised): 4.8 min on 4 vCPUs (Intel Xeon).", "r²SCAN single point with electric field gradients on a coarser k-mesh as a check (6 atoms, 2,250 k-points, spin-polarised): 94 s on 4 vCPUs (Intel Xeon).", "r²SCAN single point (6 atoms, 1,024 k-points, spin-polarised): 81 s on 4 vCPUs (Intel Xeon).", "Together these used 31 vCPU-minutes."]}}